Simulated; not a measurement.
{"formula": "NaCaYCl6", "space_group": "P-31c", "property": "band gap", "method": {"name": "HSE06, without phonons or spin–orbit coupling, but for the values that name the coupling", "program": "dft"}, "structure": {"cell": {"a": 6.869, "c": 11.932}, "sites": [["Na", "2b", 0, 0, 0], ["Ca", "2c", "1/3", "2/3", 0.25], ["Y", "2d", "2/3", "1/3", 0.25], ["Cl", "12i", 0.0094, 0.3521, 0.6269]], "relaxed_in": "r²SCAN+rVV10", "starting_structure": "a calculated one from the Alexandria database"}, "values": {"band_gap_eV": 6.28, "gap_type": "indirect", "valence_top_at": "Γ", "conduction_bottom_at": "M", "least_direct_gap_eV": 6.41, "least_direct_gap_at": "M", "band_gap_with_spin_orbit_eV": 6.28}, "ground_state": {"method": "r²SCAN+rVV10", "program": "dft", "energy_above_hull_meV_per_atom": 7, "band_gap_eV": 5.35, "magnetic_order": "none"}, "notes_on_the_results": {"notes": ["Spin–orbit coupling doesn't change the gap in r²SCAN on this structure, and so is taken not to change HSE06's."], "on_the_method": {"known_error": "In our tests on 19 halides to which it gave over 6 eV, HSE06 was 2 eV narrower than the measured gap on average."}}, "run_times": {"this_property": ["HSE06 single point with band energies (18 atoms, 12 k-points, bands at 2 k-points): 29 s on 16 vCPUs (Intel Xeon).", "r²SCAN single point, 2 runs (18 atoms): 13 s (32 k-points) and 23 s (96 k-points) on 4 vCPUs (Intel Xeon).", "r²SCAN single point with band energies (18 atoms, 32 k-points, bands at 24 k-points): 13 s on 16 vCPUs (Intel Xeon).", "r²SCAN single point with band energies (18 atoms, 32 k-points, bands at 9 k-points): 7 s on 4 vCPUs (AMD EPYC).", "r²SCAN+SOC single point with band energies (18 atoms, 32 k-points, with a search for the band edges over many further k-points): 32 s on 16 vCPUs (Intel Xeon).", "Together these used 23 vCPU-minutes.", "Of these, the runs added for a study of the band edges with spin–orbit coupling (methods run: r²SCAN, r²SCAN+SOC) used 15 vCPU-minutes.", "A calculation may also rest on runs that weren't added for it."]}}